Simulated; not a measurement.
{"formula": "CeCoIn5", "space_group": "P4/mmm", "property": "surface energy and work function", "of": {"face": "(0 0 1)", "terminations": ["CeIn, with 2 In at 2.31 Å beneath it as cut", "2 In, with Co at 1.43 Å beneath it as cut"]}, "method": {"name": "r²SCAN on a slab", "program": "dft"}, "notes": ["The cut breaks 18.6 Ce–In (3.28 Å) and 18.6 In–In (3.28 Å) bonds per nm², for the two new faces together.", "The slab's two sides differ, so its energy and stress are their means, and any pair of numbers is in the order of the terminations.", "The slab is bare and stoichiometric. A learned potential (PET-OMat) chose its cut and starting positions, from which r²SCAN relaxed it, with its middle held.", "The remaining notes are on the crystal's structure and ground state.", "r²SCAN leaves the 4f electron of trivalent Ce at the Fermi level, which can make an insulator a metal. A partly filled 4f shell has several states in r²SCAN, and a calculation can end in one that is up to 0.1 eV per atom above the lowest.", "r²SCAN can give a metal moments that are too large, or that the real one lacks, and can choose the wrong order."], "caution": "Some of these results are doubtful; see the notes after them.", "values": {"mean_surface_energy_J_per_m2": null, "work_function_eV": null}, "structure": {"cell": {"a": 4.635, "c": 7.492}, "sites": [["Ce", "1a", 0, 0, 0], ["Co", "1b", 0, 0, 0.5], ["In", "1c", 0.5, 0.5, 0], ["In", "4i", 0, 0.5, 0.3089]], "relaxed_in": "r²SCAN", "starting_structure": "a measured one from the Crystallography Open Database", "slab": {"atoms": 28, "thickness_A": 15.0, "surface_cell": {"a": 6.55, "b": 6.55, "gamma": 90.0}}}, "ground_state": {"method": "r²SCAN", "program": "dft", "energy_above_hull_meV_per_atom": 0, "magnetic_order": "antiferromagnetic"}, "notes_on_the_results": {"notes": ["Those differ slightly, which adds to the error of any difference between the runs, and can by itself fail a check.", "The slab, or the cell that it's set against, may not have kept the crystal's state of spins and orbitals. So its figures are unreliable, and none is given as a value."], "on_the_method": {"known_error": "None applies, since it gives no value."}}, "run_times": {"this_property": ["The learned potential PET-OMat, first guess at the structure, which DFT may not use (14 atoms): 13 s on 4 vCPUs (AMD EPYC).", "The learned potential PET-OMat, screening and relaxations of candidate slabs, 4 runs (at most 96 atoms): from 34 s (1 face) to 5.5 min (13 faces) on 16 vCPUs (AMD EPYC), summing to 7.9 min.", "r²SCAN relaxation in a fixed cell, with its SCF unconverged (42 atoms, 24 k-points, spin-polarised, cell with vacuum): 95 s on one H100 GPU.", "r²SCAN relaxation in a fixed cell, with its SCF unconverged (28 atoms, 36 k-points, spin-polarised, cell with vacuum): 6.8 min on 16 vCPUs (AMD EPYC).", "r²SCAN relaxation in a fixed cell, 2 runs (spin-polarised, cell with vacuum): 5.4 min (28 atoms, 36 k-points, 5 steps) and 12 min (42 atoms, 24 k-points, 4 steps) on one H100 GPU.", "r²SCAN relaxation in a fixed cell (28 atoms, 36 k-points, spin-polarised, cell with vacuum, 6 steps): 2.5 h on 4 vCPUs (Intel Xeon Platinum 8488C).", "r²SCAN relaxation in a fixed cell (42 atoms, 20 k-points, spin-polarised, cell with vacuum, 4 steps): 69 min on 16 vCPUs (Intel Xeon Platinum 8488C).", "r²SCAN single point, with its SCF unconverged, 2 runs (spin-polarised, cell with vacuum): 9.5 min (28 atoms, 81 k-points) and 62 min (42 atoms, 54 k-points) on 16 vCPUs (AMD EPYC).", "r²SCAN single point, 2 runs (spin-polarised, cell with vacuum): 29 min (28 atoms, 81 k-points) and 1.7 h (42 atoms, 54 k-points) on 32 vCPUs (Intel Xeon).", "r²SCAN single point (28 atoms, 81 k-points, spin-polarised, cell with vacuum): 18 min on 16 vCPUs (Intel Xeon).", "r²SCAN single point (42 atoms, 48 k-points, spin-polarised, cell with vacuum): 2.0 min on one H100 GPU.", "r²SCAN single point, 3 runs (14 atoms, spin-polarised): from 66 s (9×9×9 k-mesh) to 3.3 min (672 k-points) on 4 vCPUs, summing to 6.7 min.", "r²SCAN single point (42 atoms, 48 k-points, spin-polarised, cell with vacuum): 4.7 min on 16 vCPUs (AMD EPYC).", "r²SCAN relaxation in a fixed cell (42 atoms, 20 k-points, spin-polarised, cell with vacuum, 6 steps): 12 s on one H100 GPU.", "Together these used 129 vCPU-hours and 21 min of an H100.", "These runs were for 5 cuts of its faces together."]}}